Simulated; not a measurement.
{"formula": "TiVMoMn", "space_group": "P4mm", "property": "electric field gradients and quadrupole couplings", "method": {"name": "r²SCAN", "program": "dft", "known_error": "In our tests on 74 crystals, none a known magnet or with a U, 83 quadrupole couplings lay typically 10% from the measured ones, but small ones can be far off, and in four salts with nearly degenerate d orbitals Fe's Mössbauer splittings were mostly 1.6 to 3 times too large."}, "notes": ["The gradients are for atoms at rest. Vzz is the tensor's principal value of largest size. A coupling is the size of eQVzz/h, for the isotope's tabulated quadrupole moment Q (Stone, IAEA, INDC(NDS)-0833, 2021).", "The gradients are those of the magnetic state, whose order, uneven filling of the orbitals or slight distortion can give a site a gradient or an asymmetry that the structure's symmetry forbids. Where it makes a site's atoms differ, the largest is given. An NQR line leaves out the hyperfine field of that order, which would split it.", "The remaining notes are on the crystal's structure and ground state.", "r²SCAN can give a metal moments that are too large, or that the real one lacks, and can choose the wrong order."], "caution": "Some of these results are doubtful; see the notes after them.", "values": {"sites": {"Ti": {"Vzz_1e21_V_per_m2": 0.25, "asymmetry": 0.0, "isotope": "49Ti", "quadrupole_coupling_size_MHz": 1.52, "highest_NQR_line_MHz": 0.326}, "V": {"Vzz_1e21_V_per_m2": 0.11, "asymmetry": 0.0, "Vzz_axis": "along c", "isotope": "51V", "quadrupole_coupling_size_MHz": 0.144, "highest_NQR_line_MHz": 0.031}, "Mo": {"Vzz_1e21_V_per_m2": 4.23, "asymmetry": 0.0, "isotope": "95Mo", "quadrupole_coupling_size_MHz": 2.25, "highest_NQR_line_MHz": 0.675}, "Mn": {"Vzz_1e21_V_per_m2": -1.97, "asymmetry": 0.0, "isotope": "55Mn", "quadrupole_coupling_size_MHz": 15.7, "highest_NQR_line_MHz": 4.7}}}, "structure": {"cell": {"a": 3.085, "c": 6.191}, "sites": [["Ti", "1a", 0, 0, 0], ["V", "1a", 0, 0, 0.5076], ["Mo", "1b", 0.5, 0.5, 0.7437], ["Mn", "1b", 0.5, 0.5, 0.2652]], "relaxed_in": "r²SCAN", "starting_structure": "a calculated one from the Alexandria database"}, "ground_state": {"method": "r²SCAN", "program": "dft", "energy_above_hull_meV_per_atom": 74, "magnetic_order": "antiferromagnetic"}, "notes_on_the_results": {"notes": ["At V, a coarser mesh of k-points changes the gradient by 11%.", "By Löwdin's projections, V's d orbitals hold 3.92 electrons, and dxy + dx²−y² − (dxz + dyz)/2 − dz² is +0.02, with z along the axis of Vzz. These counts move charge from anions to cations, so they compare only between sites with like neighbours, and to about 0.03 electron. A positive imbalance makes Vzz more positive, but uneven p orbitals, which aren't counted, often outweigh it.", "At Ti, Mo and Mn, a coarser mesh of k-points may change the gradient by up to a quarter, or by 0.04 × 10²¹ V/m² where it is small."]}, "run_times": {"this_property": ["r²SCAN single point with electric field gradients, 2 runs (8 atoms, spin-polarised): 57 s (3,380 k-points) and 60 s (1,734 k-points) on 16 vCPUs.", "r²SCAN single point (8 atoms, 1,800 k-points, spin-polarised): 33 s on 16 vCPUs (AMD EPYC).", "Together these used 40 vCPU-minutes."]}}